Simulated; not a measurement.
{"formula": "CuRh3O6", "space_group": "R3", "property": "magnetic ground state among collinear orders", "method": {"name": "r²SCAN+U (U = 3 eV on Cu)", "program": "dft", "known_error": "It can choose the wrong order, or give one to a crystal that really has none, and on three antiferromagnets of divalent Cu in our tests, r²SCAN with a U made the strongest coupling 1.3 to 1.9 times the measured one. Its competing phases and elements may have used any of our builds. Put on one zero, their energies agreed within 0.13 meV per atom in nine of ten, but about one magnetic run in fifty ended in another state."}, "notes": ["The moments are spins alone, and a site's is that within a sphere whose radius is about 0.4 of its atom's shortest bond.", "A label such as Rh1 counts that element's sites, in the structure's order."], "caution": "Some of these results are doubtful; see the notes after them.", "values": {"magnetic_order": "ferromagnetic", "kind_of_order_is_decided_in_this_method": true, "net_moment_μB_per_formula_unit": 2.0, "magnetisation_T": 0.22, "site_moments_μB": {"Cu": 0.65, "Rh1": 0.15, "Rh2": 0.25, "Rh3": 0.13, "O1": 0.12, "O2": 0.11}, "spin_polarisation_at_fermi_level_percent": -99, "whole_band_gap_of_the_insulating_spin_eV": 1.49, "list_of_orders": [{"order": "parallel spins", "energy_meV_per_magnetic_atom": 0}, {"order": "spins opposed in all of the Cu–Cu pairs at 5.46 Å (0.1 μB on Rh)", "energy_meV_per_magnetic_atom": 24}, {"order": "no moments", "energy_meV_per_magnetic_atom": 296}]}, "structure": {"cell": {"a": 5.105, "c": 13.781}, "sites": [["Cu", "3a", 0, 0, 0], ["Rh", "3a", 0, 0, 0.2015], ["Rh", "3a", 0, 0, 0.5089], ["Rh", "3a", 0, 0, 0.7064], ["O", "9b", 0.0015, 0.6949, 0.1073], ["O", "9b", 0.0356, 0.3642, 0.2728]], "relaxed_in": "r²SCAN+U (U = 3 eV on Cu)", "starting_structure": "a calculated one from the Alexandria database"}, "ground_state": {"method": "r²SCAN+U", "program": "dft", "energy_above_hull_meV_per_atom": 75}, "notes_on_the_results": {"notes": ["By their coarse meshes of k-points, the list's energies can be several meV off.", "The polarisation is averaged over about 0.1 eV, and is negative since it favours the minority spin.", "This is the lowest state found from 13 collinear starts. The list's distances and energies, per Cu, are from rougher runs with fewer k-points, on the structure relaxed from parallel spins. With the two compared states relaxed and with the full k-points, the best other state lies 24 meV per Cu higher.", "The Cu and Rh ions lie on a symmetry axis and, by a rough count from the net moment, may have their d level partly filled, and no run started from a Jahn–Teller distortion that alternates from ion to ion. So r²SCAN+U could have missed a gap that needs such a distortion, or an order of the orbitals or charges.", "The electrons with a U may settle in several states, and this is the lowest that a search found in this cell.", "It is a half-metal, with its gap in the majority spin.", "The crystal comes out as a metal with its U, which suits insulators: a U favours moments, and an order of charges or orbitals that would open a gap can be missed."]}}